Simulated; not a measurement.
{"material": "amorphous Nb₄₇Ti₄₇Si₆ oxide", "nominal_atomic_percent": {"Nb": 14.53, "O": 69.09, "Si": 1.85, "Ti": 14.53}, "how_its_cells_were_made": "The learned potential PET-MAD-S 1.6 cooled 6 melts of about 97 atoms (starting temperature 3100 to 4000 K) at 69 to 87 K/ps, with its pressure corrected to DFT's, to 45% of their starting temperature, and then to 300 K in a few ps. VASP, in r²SCAN+rVV10 without spin, then relaxed each glass's atoms and volume at 0 K. Springs kept the hot anions from pairing. So fast a quench leaves more disorder than a real glass has, and the composition may really crystallise or unmix.", "cells": 6, "density": {"method": "The volume that VASP's r²SCAN+rVV10 gave after the learned potential's quench.", "known_error": "It was 4% from the measured density (root mean square) in 45 oxide glasses and dense films.", "g_per_cm3": 4.09}, "thermal_conductivity": {"method": "Calculated by the harmonic theory of Allen and Feldman, in r²SCAN+rVV10 without spin, by our plane-wave PAW DFT code. That relaxed each cell's atoms again at its volume, to 0.003 eV/Å, and found its force constants by perturbation theory, at 500 eV and Γ. They were interpolated to 4×4×4 wavevectors, with the long-ranged forces of the Born charges. A mode's diffusivity sums its couplings to the others by the heat flux, and we gave that sum's delta function a Gaussian's standard deviation of 1.2 meV, which is four spacings of the lower half of the modes. The modes have Bose–Einstein statistics, and the structure is frozen at every temperature. Anharmonicity, the long free paths of sound waves, any electrons' heat and a film's interfaces are left out.", "known_error": "It usually reads low, and it failed its check on films. For about 55 bulk oxide glasses at room temperature, it gave a median 0.8 of the measured value, and 0.65 to 1.1 for eight in ten. About a quarter of those were measured as diffusivities, which we multiplied by our own heat capacities. For 19 oxide and nitride films the median was 0.8 too, but that range was 0.5 to 1.6, and it predicted the changes between one laboratory's films no better than assuming none. In–Zn and In–Ga–Zn oxides read 0.45 to 0.75, and no oxide of Hf or Zr could be checked. Other temperatures are nearly unchecked, and the cold values can be much lower still, as Si₃N₄'s was at 100 K.", "numerical_tests": "In tests on three to fourteen oxide cells each, other k-points, a higher cutoff or HSE06 moved the value at 300 K by under 2%. Twice the atoms moved Al₂O₃'s by 2%, and SiO₂'s by −1 ± 8%. VASP's force constants, with our own sum, agreed within 3% in two cells.", "cautions": ["Some of these results are doubtful; see the notes after them."], "at_300_k_w_per_m_k": 0.926, "its_standard_error_over_the_cells": 0.02, "by_cell_at_300_k_w_per_m_k": {"1": 0.994, "2": 0.963, "3": 0.87, "4": 0.896, "5": 0.885, "6": 0.947}, "thermal_diffusivity_at_300_k_mm2_per_s": 0.4, "by_temperature_w_per_m_k": {"100 K": 0.453, "150 K": 0.633, "200 K": 0.763, "250 K": 0.857, "300 K": 0.926, "400 K": 1.01, "500 K": 1.07, "600 K": 1.1}, "notes_on_the_results": {"cautions": ["In cells 1 and 5, some interpolated modes away from Γ are imaginary, and are left out."]}}, "minimum_thermal_conductivity": {"method": "Cahill and Pohl's formula, for comparison, with the speeds of sound from Voigt's averages of VASP's r²SCAN+rVV10 elastic constants. For those a learned potential proposed how the ions follow a strain.", "known_error": "For about 75 oxides and nitrides, the value at 300 K was a median 1.0 times the measured one, and 0.7 to 1.6 for eight in ten. Such cells' Young's moduli average about a fifth under the measured ones, so the speeds are probably a tenth low.", "longitudinal_and_transverse_speeds_km_per_s": [5.17, 2.82], "at_300_k_w_per_m_k": 0.97, "at_high_temperature_w_per_m_k": 1.1}, "thermodynamics": {"method": "Our harmonic sums over the same r²SCAN+rVV10 modes of our DFT code, at constant volume.", "known_error": "They weren't checked against measurements. They leave out anharmonicity, expansion, the glass transition and the configurational entropy.", "heat_capacity_j_per_g_k": {"100 K": 0.22, "150 K": 0.342, "200 K": 0.438, "250 K": 0.511, "300 K": 0.565, "400 K": 0.638, "500 K": 0.681, "600 K": 0.707}, "vibrational_entropy_at_300_k_j_per_k_and_mole_of_atoms": 18.3, "zero_point_energy_mev_per_atom": 74.8}, "vibrations": {"method": "Our sums over the same harmonic r²SCAN+rVV10 modes and Allen–Feldman diffusivities of our DFT code, with the cells pooled. A participation ratio is 1 where all atoms share a mode's energy equally.", "known_error": "They weren't checked against measurements. In four cells of various glasses, VASP's wavenumbers agreed within about 5 cm⁻¹ (root mean square). So small a cell describes the lowest band poorly, and overstates a localised mode's participation ratio.", "columns": ["per cent of the modes", "their mean diffusivity in mm²/s", "per cent of the conductivity at 300 K", "their mean participation ratio at Γ", "per cent of the infrared intensity at Γ, by the Born charges of every cell"], "by_wavenumber_per_cm": {"0 to 100": [7.3, 0.715, 17.7, 0.33, 0.7], "100 to 200": [16.2, 0.494, 26.4, 0.44, 4.9], "200 to 300": [17.7, 0.395, 21.4, 0.46, 12.2], "300 to 400": [14.9, 0.329, 13.5, 0.44, 14.5], "400 to 500": [12.8, 0.273, 8.3, 0.36, 17.0], "500 to 600": [10.3, 0.262, 5.4, 0.3, 21.0], "600 to 700": [8.1, 0.252, 3.4, 0.28, 15.5], "700 to 800": [3.8, 0.318, 1.5, 0.24, 5.3], "800 to 900": [4.2, 0.364, 1.5, 0.23, 5.4], "900 to 1000": [4.0, 0.255, 0.8, 0.16, 2.5], "1000 to 1100": [0.9, 0.095, 0.1, 0.05, 0.9]}}, "dielectric_response": {"method": "Perturbation theory in r²SCAN+rVV10 by our DFT code, on a shifted 2×2×2 mesh, with the ions' part from the harmonic modes at Γ. One soft mode can dominate that part in a cell, so these are medians over every cell.", "known_error": "These weren't themselves checked against measurements. In 356 oxide cells both constants were a median 2% above those of a method in VASP, whose static constant erred by about 25% against measured oxides. That one was 1.6 to 1.8 times too high for five of nine films with much La or Zr, and only 0.4 to 0.6 of the four highest measured constants, those of Nb₂O₅, SrTa₂O₆, LaLuO₃ and a bismuth borate.", "electronic_dielectric_constant": 4.92, "static_dielectric_constant": 25.8, "mean_born_charges_e": {"Nb": 6.48, "O": -2.58, "Si": 4.24, "Ti": 5.2}}, "run_times": ["r²SCAN+rVV10 relaxation, perturbation theory with a field and Allen–Feldman sums in our DFT code, 6 runs (97 atoms): 445 to 567 s each on 16 vCPUs (AMD EPYC)."]}